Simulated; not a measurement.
{"formula": "CdFe2I8", "space_group": "C2/m", "property": "electric field gradients and quadrupole couplings", "method": {"name": "r²SCAN+U+rVV10 (U = 2.5 eV on Fe)", "program": "dft", "known_error": "In our tests on 74 crystals, none a known magnet or with a U, 83 quadrupole couplings lay typically 10% from the measured ones, but small ones can be far off, and in four salts with nearly degenerate d orbitals Fe's Mössbauer splittings were mostly 1.6 to 3 times too large."}, "notes": ["The gradients are for atoms at rest. Vzz is the tensor's principal value of largest size. A coupling is the size of eQVzz/h, for the isotope's tabulated quadrupole moment Q (Stone, IAEA, INDC(NDS)-0833, 2021). A site's number counts its element's sites in the structure's order.", "Spin–orbit coupling is left out, which can move the gradients at and beside I. In our tests it moved some heavy elements' by next to nothing, and Bi's in Bi₂Se₃ by over half.", "The gradients are those of the magnetic state, whose order, uneven filling of the orbitals or slight distortion can give a site a gradient or an asymmetry that the structure's symmetry forbids. Where it makes a site's atoms differ, the largest is given. An NQR line leaves out the hyperfine field of that order, which would split it.", "The remaining notes are on the crystal's structure and ground state.", "In our tests on five chlorides and bromides, the gap in r²SCAN with a U was up to 1.5 eV too narrow.", "With spin–orbit coupling a gap in r²SCAN+U+rVV10 is usually too narrow, so it needn't be nearer the real one than the gap without.", "r²SCAN+U+rVV10 can choose the wrong magnetic order, or give one to a crystal that really has none."], "caution": "The crystal's structure or ground state is in some doubt; see the notes after the results.", "values": {"sites": {"Cd": {"Vzz_1e21_V_per_m2": 2.34, "asymmetry": 0.02}, "Fe": {"Vzz_1e21_V_per_m2": -3.31, "asymmetry": 0.56}, "I1": {"Vzz_1e21_V_per_m2": 33.8, "asymmetry": 0.57, "Vzz_axis": "at 16° to its shortest bond (to Fe)", "isotope": "127I", "quadrupole_coupling_size_MHz": 562, "highest_NQR_line_MHz": 160}, "I2": {"Vzz_1e21_V_per_m2": 29.3, "asymmetry": 0.02, "Vzz_axis": "towards a neighbouring Fe", "isotope": "127I", "quadrupole_coupling_size_MHz": 487, "highest_NQR_line_MHz": 146}, "I3": {"Vzz_1e21_V_per_m2": -31.5, "asymmetry": 0.56, "Vzz_axis": "at 90° to its shortest bond (to Fe)", "isotope": "127I", "quadrupole_coupling_size_MHz": 523, "highest_NQR_line_MHz": 149}}}, "structure": {"cell": {"a": 14.621, "b": 8.515, "c": 6.887, "beta": 92.54}, "sites": [["Cd", "2a", 0, 0, 0], ["Fe", "4i", 0.174, 0, 0.6248], ["I", "4i", 0.1751, 0, 0.2517], ["I", "4i", 0.3383, 0, 0.7445], ["I", "8j", 0.0857, 0.2409, 0.7527]], "relaxed_in": "r²SCAN+U+rVV10 (U = 2.5 eV on Fe)", "starting_structure": "a guess, made by putting other elements into another crystal's structure, and relaxing or resizing it with learned potentials"}, "ground_state": {"method": "r²SCAN+U+rVV10", "program": "dft", "energy_above_hull_meV_per_atom": 84, "magnetic_order": "antiferromagnetic"}, "notes_on_the_results": {"notes": ["By Löwdin's projections, I1's p orbital along the axis of Vzz holds 1.68 electrons, and the two across it 1.88 each on average; I2's p orbital along the axis of Vzz holds 1.67 electrons, and the two across it 1.86 each on average; I3's p orbital along the axis of Vzz holds 1.91 electrons, and the two across it 1.75 each on average. These counts move charge from anions to cations, so they compare only between sites with like neighbours, and to about 0.03 electron. In our tests an imbalance of under 0.2 electron followed the gradient poorly.", "The remaining notes are on the crystal's structure and ground state.", "The crystal's relaxation moved far from the starting structure.", "The ground state's band edges weren't searched for again with spin–orbit coupling, so its gap with that may be too wide."]}, "run_times": {"this_property": ["r²SCAN+U+rVV10 single point with electric field gradients (22 atoms, 48 k-points, spin-polarised): 2.1 min on 16 vCPUs (Intel Xeon).", "r²SCAN+U+rVV10 single point (22 atoms, 48 k-points, spin-polarised): 2.7 min on 16 vCPUs (Intel Xeon).", "Together these used 78 vCPU-minutes."]}}